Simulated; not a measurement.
{"material": "amorphous Mg₀.₆Zr₀.₄O₁.₄ on 4H-SiC", "family": "amorphous insulators on GaN and silicon carbide", "design": {"channel": "4H-SiC", "host": "Mg", "guest": "Zr", "share": 0.4, "nitrogen": 0}, "what": "one periodic stack of amorphous Mg₀.₆Zr₀.₄O₁.₄ and 4H-SiC(0001), with two interfaces", "formula": "Mg27Zr18C120H24O75Si120", "method": "Quenched from the melt with the learned potential PET-MAD, and partly relaxed in r²SCAN with the channel's inner planes held. The barriers use this stack's line-up, HSE06 edges for the channel, and dielectric-dependent PBE0 edges for the vibrating glass. The channel is two mirrored halves, whose backs are capped with hydrogen and face each other across a gap.", "check_against_measurements": {"summary": "Barriers for holes were compared with 18 photoemission values from three groups, mostly of simple oxides on GaN. A change of insulator within one group's values was 0.63 eV off, against 1.03 eV for predicting no change, but among the metal oxides alone it was hardly better than predicting no change. Barriers for electrons failed the same check (1.6 eV off, no better than no change), and oxynitrides, the interface's own dipole and the other properties are unchecked.", "properties": {"barrier for holes": {"bar": "missed, with an error in a change of 0.63 eV, where 0.5 was allowed and predicting no change gives 1.03", "least_change_taken_as_resolved": "0.65 eV"}}, "failed": {"barrier for electrons": "an error in a change of 1.63 eV, against a bar of 0.50 and 1.60 for predicting no change"}}, "known_limit": "Against 12 measured cases on GaN and SiC, ten of this method's conduction edges were within about 0.8 eV, as often high as low. MgO's was about 3 eV too low, and that of an oxide of Al and Ti 1.5 eV too high. So a change in the barrier for electrons between insulators was no better than predicting none.", "caveats": ["By our own rule, a cell is partly crystallised if its cations' strongest Bragg peak is over half a perfect crystal's. Glassy ones have 0.15 to 0.4 of it, and some lie between.", "The hybrid's gaps of these glasses can miss those of real films by about 2 eV either way. Silica's is 9.9 eV against a measured 8.9 (Afanas'ev and Stesmans, 2000), and MgO's barriers on GaN are 2.3 eV for holes and 0.1 for electrons, against a measured 1.2 and 2.8 (Supardan and colleagues, 2019)."], "why_null": "On GaN, this method put the conduction edge about 3 eV too low for MgO, and 1.5 eV too high for an oxide of Al and Ti, so it gives no barrier for electrons for insulators like those.", "quench_ps": 13.8, "partly_crystallised": false, "strongest_bragg_peak_of_the_cations": 0.354, "barriers_ev": {"electrons": null, "holes": 2.529}, "r2scan_gap_at_one_k_point_ev": 2.898, "largest_force_left_ev_angstrom": 0.098, "structure_from_learned_potential": {"lattice_angstrom": [[9.228, 5.328, 0.0], [-9.228, 5.328, 0.0], [0.0, 0.0, 46.31]], "sites_fractional": [["Si", 0.0, 0.5051, 0.5929], ["Si", 0.1652, 0.8354, 0.5917], ["Si", 0.0017, 0.007, 0.5943], ["Si", 0.1665, 0.3375, 0.5938], ["Si", 0.332, 0.6673, 0.5917], ["Si", 0.3318, 0.1677, 0.5911], ["Si", 0.5015, 0.5053, 0.5912], ["Si", 0.667, 0.8369, 0.5904], ["Si", 0.5007, 0.0007, 0.5909], ["Si", 0.6693, 0.3367, 0.5906], ["Si", 0.8311, 0.6695, 0.5918], ["Si", 0.8322, 0.1665, 0.5927], ["C", 0.1661, 0.6691, 0.5785], ["C", 0.3333, 0.0005, 0.5782], ["C", 0.1669, 0.1709, 0.5788], ["C", 0.3326, 0.5019, 0.5787], ["C", 0.4981, 0.834, 0.5779], ["C", 0.5008, 0.3356, 0.5785], ["C", 0.6677, 0.6703, 0.5775], ["C", 0.8357, 0.0038, 0.5784], ["C", 0.6667, 0.1676, 0.5783], ["C", 0.8343, 0.504, 0.5782], ["C", 0.9995, 0.8375, 0.5795], ["C", 0.9983, 0.336, 0.5795], ["Si", 0.1663, 0.6668, 0.5375], ["Si", 0.3331, 0.9996, 0.5373], ["Si", 0.1662, 0.1674, 0.5379], ["Si", 0.3328, 0.5, 0.5377], ["Si", 0.4993, 0.8332, 0.5371], ["Si", 0.4999, 0.3337, 0.5374], ["Si", 0.667, 0.6673, 0.5371], ["Si", 0.8345, 0.0011, 0.5377], ["Si", 0.667, 0.1666, 0.5373], ["Si", 0.8337, 0.5007, 0.5374], ["Si", 0.9998, 0.8344, 0.538], ["Si", 0.9995, 0.3336, 0.5382], ["C", 0.1667, 0.5, 0.5239], ["C", 0.3333, 0.8333, 0.5239], ["C", 0.1667, 1.0, 0.5239], ["C", 0.3333, 0.3333, 0.5239], ["C", 0.5, 0.6667, 0.5239], ["C", 0.5, 0.1667, 0.5239], ["C", 0.6667, 0.5, 0.5239], ["C", 0.8333, 0.8333, 0.5239], ["C", 0.6667, 1.0, 0.5239], ["C", 0.8333, 0.3333, 0.5239], ["C", 0.0, 0.6667, 0.5239], ["C", 0.0, 0.1667, 0.5239], ["Si", 0.1667, 0.5, 0.483], ["Si", 0.3333, 0.8333, 0.483], ["Si", 0.1667, 1.0, 0.483], ["Si", 0.3333, 0.3333, 0.483], ["Si", 0.5, 0.6667, 0.483], ["Si", 0.5, 0.1667, 0.483], ["Si", 0.6667, 0.5, 0.483], ["Si", 0.8333, 0.8333, 0.483], ["Si", 0.6667, 1.0, 0.483], ["Si", 0.8333, 0.3333, 0.483], ["Si", 0.0, 0.6667, 0.483], ["Si", 0.0, 0.1667, 0.483], ["C", 0.1667, 0.6667, 0.4694], ["C", 0.3333, 0.0, 0.4694], ["C", 0.1667, 0.1667, 0.4694], ["C", 0.3333, 0.5, 0.4694], ["C", 0.5, 0.8333, 0.4694], ["C", 0.5, 0.3333, 0.4694], ["C", 0.6667, 0.6667, 0.4694], ["C", 0.8333, 0.0, 0.4694], ["C", 0.6667, 0.1667, 0.4694], ["C", 0.8333, 0.5, 0.4694], ["C", 0.0, 0.8333, 0.4694], ["C", 0.0, 0.3333, 0.4694], ["Si", 0.1667, 0.6667, 0.4286], ["Si", 0.3333, 0.0, 0.4286], ["Si", 0.1667, 0.1667, 0.4286], ["Si", 0.3333, 0.5, 0.4286], ["Si", 0.5, 0.8333, 0.4286], ["Si", 0.5, 0.3333, 0.4286], ["Si", 0.6667, 0.6667, 0.4286], ["Si", 0.8333, 0.0, 0.4286], ["Si", 0.6667, 0.1667, 0.4286], ["Si", 0.8333, 0.5, 0.4286], ["Si", 0.0, 0.8333, 0.4286], ["Si", 0.0, 0.3333, 0.4286], ["C", 1.0, 0.5, 0.4152], ["C", 0.1667, 0.8333, 0.4152], ["C", 0.0, 0.0, 0.4152], ["C", 0.1667, 0.3333, 0.4152], ["C", 0.3333, 0.6667, 0.4152], ["C", 0.3333, 0.1667, 0.4152], ["C", 0.5, 0.5, 0.4152], ["C", 0.6667, 0.8333, 0.4152], ["C", 0.5, 1.0, 0.4152], ["C", 0.6667, 0.3333, 0.4152], ["C", 0.8333, 0.6667, 0.4152], ["C", 0.8333, 0.1667, 0.4152], ["Si", 1.0, 0.5, 0.3743], ["Si", 0.1667, 0.8333, 0.3743], ["Si", 0.0, 0.0, 0.3743], ["Si", 0.1667, 0.3333, 0.3743], ["Si", 0.3333, 0.6667, 0.3743], ["Si", 0.3333, 0.1667, 0.3743], ["Si", 0.5, 0.5, 0.3743], ["Si", 0.6667, 0.8333, 0.3743], ["Si", 0.5, 1.0, 0.3743], ["Si", 0.6667, 0.3333, 0.3743], ["Si", 0.8333, 0.6667, 0.3743], ["Si", 0.8333, 0.1667, 0.3743], ["C", 0.1667, 0.6667, 0.3607], ["C", 0.3333, 0.0, 0.3607], ["C", 0.1667, 0.1667, 0.3607], ["C", 0.3333, 0.5, 0.3607], ["C", 0.5, 0.8333, 0.3607], ["C", 0.5, 0.3333, 0.3607], ["C", 0.6667, 0.6667, 0.3607], ["C", 0.8333, 0.0, 0.3607], ["C", 0.6667, 0.1667, 0.3607], ["C", 0.8333, 0.5, 0.3607], ["C", 0.0, 0.8333, 0.3607], ["C", 0.0, 0.3333, 0.3607], ["H", 0.1667, 0.6667, 0.3376], ["H", 0.3333, 0.0, 0.3376], ["H", 0.1667, 0.1667, 0.3376], ["H", 0.3333, 0.5, 0.3376], ["H", 0.5, 0.8333, 0.3376], ["H", 0.5, 0.3333, 0.3376], ["H", 0.6667, 0.6667, 0.3376], ["H", 0.8333, 0.0, 0.3376], ["H", 0.6667, 0.1667, 0.3376], ["H", 0.8333, 0.5, 0.3376], ["H", 0.0, 0.8333, 0.3376], ["H", 0.0, 0.3333, 0.3376], ["Si", 0.9997, 0.5025, 0.9996], ["Si", 0.166, 0.835, 0.9999], ["Si", 0.002, 0.0046, 0.0012], ["Si", 0.169, 0.337, 0.9997], ["Si", 0.3319, 0.6689, 0.9989], ["Si", 0.3365, 0.1726, 0.9992], ["Si", 0.5007, 0.5027, 0.9991], ["Si", 0.6667, 0.8363, 0.0003], ["Si", 0.5011, 0.0005, 0.9997], ["Si", 0.6657, 0.334, 0.9997], ["Si", 0.8331, 0.6688, 0.0005], ["Si", 0.8334, 0.1679, 0.0003], ["C", 0.1656, 0.6688, 0.0134], ["C", 0.3338, 0.0027, 0.0125], ["C", 0.1694, 0.1704, 0.0135], ["C", 0.3344, 0.5032, 0.0129], ["C", 0.4991, 0.8341, 0.0134], ["C", 0.5011, 0.336, 0.0134], ["C", 0.6669, 0.669, 0.0133], ["C", 0.8341, 0.0025, 0.014], ["C", 0.6665, 0.1678, 0.0133], ["C", 0.8328, 0.5013, 0.0133], ["C", 0.0004, 0.8358, 0.0135], ["C", 0.0007, 0.3357, 0.0131], ["Si", 0.1664, 0.667, 0.0542], ["Si", 0.3335, 0.0005, 0.054], ["Si", 0.1675, 0.1676, 0.0544], ["Si", 0.3336, 0.5007, 0.054], ["Si", 0.4996, 0.8332, 0.0542], ["Si", 0.5, 0.3337, 0.0542], ["Si", 0.6664, 0.6668, 0.0543], ["Si", 0.8334, 0.0005, 0.0546], ["Si", 0.6665, 0.1668, 0.0543], ["Si", 0.8332, 0.5001, 0.0543], ["Si", 0.0001, 0.8335, 0.0545], ["Si", 0.0002, 0.3339, 0.0542], ["C", 0.1667, 0.5, 0.0678], ["C", 0.3333, 0.8333, 0.0678], ["C", 0.1667, 1.0, 0.0678], ["C", 0.3333, 0.3333, 0.0678], ["C", 0.5, 0.6667, 0.0678], ["C", 0.5, 0.1667, 0.0678], ["C", 0.6667, 0.5, 0.0678], ["C", 0.8333, 0.8333, 0.0678], ["C", 0.6667, 1.0, 0.0678], ["C", 0.8333, 0.3333, 0.0678], ["C", 0.0, 0.6667, 0.0678], ["C", 0.0, 0.1667, 0.0678], ["Si", 0.1667, 0.5, 0.1087], ["Si", 0.3333, 0.8333, 0.1087], ["Si", 0.1667, 1.0, 0.1087], ["Si", 0.3333, 0.3333, 0.1087], ["Si", 0.5, 0.6667, 0.1087], ["Si", 0.5, 0.1667, 0.1087], ["Si", 0.6667, 0.5, 0.1087], ["Si", 0.8333, 0.8333, 0.1087], ["Si", 0.6667, 1.0, 0.1087], ["Si", 0.8333, 0.3333, 0.1087], ["Si", 0.0, 0.6667, 0.1087], ["Si", 0.0, 0.1667, 0.1087], ["C", 0.1667, 0.6667, 0.1224], ["C", 0.3333, 0.0, 0.1224], ["C", 0.1667, 0.1667, 0.1224], ["C", 0.3333, 0.5, 0.1224], ["C", 0.5, 0.8333, 0.1224], ["C", 0.5, 0.3333, 0.1224], ["C", 0.6667, 0.6667, 0.1224], ["C", 0.8333, 0.0, 0.1224], ["C", 0.6667, 0.1667, 0.1224], ["C", 0.8333, 0.5, 0.1224], ["C", 0.0, 0.8333, 0.1224], ["C", 0.0, 0.3333, 0.1224], ["Si", 0.1667, 0.6667, 0.1631], ["Si", 0.3333, 0.0, 0.1631], ["Si", 0.1667, 0.1667, 0.1631], ["Si", 0.3333, 0.5, 0.1631], ["Si", 0.5, 0.8333, 0.1631], ["Si", 0.5, 0.3333, 0.1631], ["Si", 0.6667, 0.6667, 0.1631], ["Si", 0.8333, 0.0, 0.1631], ["Si", 0.6667, 0.1667, 0.1631], ["Si", 0.8333, 0.5, 0.1631], ["Si", 0.0, 0.8333, 0.1631], ["Si", 0.0, 0.3333, 0.1631], ["C", 1.0, 0.5, 0.1766], ["C", 0.1667, 0.8333, 0.1766], ["C", 0.0, 0.0, 0.1766], ["C", 0.1667, 0.3333, 0.1766], ["C", 0.3333, 0.6667, 0.1766], ["C", 0.3333, 0.1667, 0.1766], ["C", 0.5, 0.5, 0.1766], ["C", 0.6667, 0.8333, 0.1766], ["C", 0.5, 1.0, 0.1766], ["C", 0.6667, 0.3333, 0.1766], ["C", 0.8333, 0.6667, 0.1766], ["C", 0.8333, 0.1667, 0.1766], ["Si", 1.0, 0.5, 0.2175], ["Si", 0.1667, 0.8333, 0.2175], ["Si", 0.0, 0.0, 0.2175], ["Si", 0.1667, 0.3333, 0.2175], ["Si", 0.3333, 0.6667, 0.2175], ["Si", 0.3333, 0.1667, 0.2175], ["Si", 0.5, 0.5, 0.2175], ["Si", 0.6667, 0.8333, 0.2175], ["Si", 0.5, 1.0, 0.2175], ["Si", 0.6667, 0.3333, 0.2175], ["Si", 0.8333, 0.6667, 0.2175], ["Si", 0.8333, 0.1667, 0.2175], ["C", 0.1667, 0.6667, 0.2311], ["C", 0.3333, 0.0, 0.2311], ["C", 0.1667, 0.1667, 0.2311], ["C", 0.3333, 0.5, 0.2311], ["C", 0.5, 0.8333, 0.2311], ["C", 0.5, 0.3333, 0.2311], ["C", 0.6667, 0.6667, 0.2311], ["C", 0.8333, 0.0, 0.2311], ["C", 0.6667, 0.1667, 0.2311], ["C", 0.8333, 0.5, 0.2311], ["C", 0.0, 0.8333, 0.2311], ["C", 0.0, 0.3333, 0.2311], ["H", 0.1667, 0.6667, 0.2542], ["H", 0.3333, 0.0, 0.2542], ["H", 0.1667, 0.1667, 0.2542], ["H", 0.3333, 0.5, 0.2542], ["H", 0.5, 0.8333, 0.2542], ["H", 0.5, 0.3333, 0.2542], ["H", 0.6667, 0.6667, 0.2542], ["H", 0.8333, 0.0, 0.2542], ["H", 0.6667, 0.1667, 0.2542], ["H", 0.8333, 0.5, 0.2542], ["H", 0.0, 0.8333, 0.2542], ["H", 0.0, 0.3333, 0.2542], ["O", 0.8219, 0.1595, 0.6288], ["Zr", 0.3484, 0.3302, 0.7028], ["O", 0.4843, 0.712, 0.7423], ["Mg", 0.8457, 0.3433, 0.65], ["O", 0.339, 0.0073, 0.9187], ["O", 0.4311, 0.2034, 0.7204], ["Zr", 0.6568, 0.5772, 0.658], ["Mg", 0.8311, 0.3343, 0.9401], ["O", 0.9584, 0.6795, 0.7402], ["Mg", 0.0227, 0.1918, 0.6563], ["Zr", 0.6797, 0.9708, 0.6582], ["O", 0.0052, 0.0095, 0.9655], ["Mg", 0.5146, 0.1919, 0.9319], ["Mg", 0.106, 0.7863, 0.7098], ["O", 0.9979, 0.5035, 0.9638], ["O", 0.8505, 0.058, 0.6836], ["O", 0.9289, 0.6025, 0.8054], ["Mg", 0.8328, 0.837, 0.9445], ["Zr", 0.9318, 0.4341, 0.8251], ["Mg", 0.756, 0.1977, 0.7664], ["O", 0.9385, 0.2244, 0.7455], ["O", 0.7709, 0.3398, 0.7334], ["O", 0.6761, 0.1693, 0.9182], ["Mg", 0.6719, 0.5047, 0.9433], ["O", 0.5438, 0.3799, 0.911], ["Mg", 0.9991, 0.1739, 0.9423], ["O", 0.09, 0.4407, 0.8576], ["O", 0.8098, 0.5381, 0.6802], ["O", 0.6636, 0.8481, 0.625], ["Zr", 0.1778, 0.0148, 0.9348], ["O", 0.9879, 0.3457, 0.6763], ["Zr", 0.7572, 0.5058, 0.7241], ["O", 0.396, 0.6486, 0.8499], ["Mg", 0.6638, 0.906, 0.7555], ["O", 0.8343, 0.6717, 0.9646], ["O", 0.8245, 0.6626, 0.6276], ["O", 0.3238, 0.5203, 0.6905], ["O", 0.3437, 0.0112, 0.6734], ["O", 0.1698, 0.338, 0.9642], ["O", 0.9944, 0.8526, 0.9182], ["O", 0.837, 0.9918, 0.9172], ["O", 0.2706, 0.3327, 0.8544], ["O", 0.2951, 0.3721, 0.7447], ["O", 0.1445, 0.5447, 0.7426], ["O", 0.5742, 0.5222, 0.7143], ["Zr", 0.1119, 0.2731, 0.8824], ["Zr", 0.342, 0.6601, 0.891], ["Mg", 0.8912, 0.9075, 0.6957], ["O", 0.0253, 0.8509, 0.6807], ["Zr", 0.9069, 0.031, 0.815], ["O", 0.506, 0.4991, 0.964], ["Zr", 0.472, 0.0459, 0.7142], ["O", 0.8331, 0.1671, 0.9645], ["Mg", 0.9844, 0.6787, 0.6534], ["O", 0.3393, 0.1801, 0.9632], ["O", 0.9979, 0.516, 0.6286], ["O", 0.4828, 0.8324, 0.9123], ["O", 0.6882, 0.5569, 0.7666], ["O", 0.4851, 0.8532, 0.6839], ["O", 0.3219, 0.6709, 0.6276], ["O", 0.6761, 0.3327, 0.6266], ["Mg", 0.3314, 0.8379, 0.9409], ["Mg", 0.163, 0.4973, 0.942], ["O", 0.118, 0.5052, 0.7976], ["O", 0.0118, 0.0242, 0.6293], ["Mg", 0.169, 0.4913, 0.657], ["O", 0.6467, 0.1569, 0.6781], ["O", 0.7552, 0.0231, 0.7906], ["O", 0.5166, 0.5224, 0.6259], ["O", 0.1727, 0.6801, 0.6804], ["Mg", 0.6968, 0.4595, 0.8011], ["O", 0.7022, 0.6881, 0.9024], ["Zr", 0.5042, 0.1957, 0.6526], ["O", 0.1794, 0.1831, 0.6818], ["Zr", 0.1173, 0.3559, 0.7631], ["O", 0.6209, 0.0471, 0.7395], ["O", 0.8423, 0.5111, 0.916], ["O", 0.6652, 0.5435, 0.8371], ["Zr", 0.6592, 0.9937, 0.9334], ["O", 0.8318, 0.4328, 0.861], ["O", 0.9745, 0.0873, 0.8606], ["Mg", 0.6089, 0.7177, 0.7113], ["O", 0.5035, 0.9954, 0.9642], ["O", 0.7629, 0.3119, 0.8005], ["O", 0.6992, 0.7693, 0.6749], ["O", 0.1663, 0.1835, 0.916], ["O", 0.9139, 0.7254, 0.8673], ["Mg", 0.5717, 0.6635, 0.8313], ["O", 0.6768, 0.8488, 0.9651], ["Mg", 0.8729, 0.727, 0.8272], ["Zr", 0.2565, 0.4594, 0.8259], ["O", 0.0016, 0.3329, 0.9148], ["O", 0.2985, 0.4803, 0.9096], ["O", 0.5022, 0.9991, 0.6276], ["Zr", 0.3264, 0.8272, 0.6536], ["O", 0.4286, 0.5372, 0.8], ["Mg", 0.4898, 0.533, 0.7597], ["O", 0.7869, 0.8457, 0.7339], ["O", 0.4998, 0.3614, 0.67], ["O", 0.9409, 0.8829, 0.7971], ["O", 0.7604, 0.8412, 0.8416], ["O", 0.0763, 0.2469, 0.8035], ["Mg", 0.1607, 0.0185, 0.6554], ["O", 0.1623, 0.8361, 0.9637], ["O", 0.1613, 0.3456, 0.6286], ["O", 0.297, 0.8546, 0.7275], ["O", 0.3323, 0.1532, 0.6263], ["O", 0.3168, 0.6695, 0.964], ["O", 0.6668, 0.3347, 0.9641], ["Mg", 0.9836, 0.4843, 0.8909], ["Zr", 0.3086, 0.6641, 0.7166], ["Mg", 0.853, 0.2307, 0.7071], ["O", 0.1658, 0.6522, 0.9108], ["Mg", 0.8598, 0.7654, 0.7625], ["O", 0.1645, 0.8353, 0.6281], ["Zr", 0.8638, 0.869, 0.8825], ["Mg", 0.3602, 0.3684, 0.9351], ["Zr", 0.7121, 0.5185, 0.8815], ["Mg", 0.054, 0.6179, 0.7703], ["Mg", 0.9974, 0.674, 0.9383]]}, "structure_after_r2scan": {"lattice_angstrom": [[9.228, 5.328, 0.0], [-9.228, 5.328, 0.0], [0.0, 0.0, 46.31]], "sites_fractional": [["Si", 0.9982, 0.5004, 0.593], ["Si", 0.1642, 0.8316, 0.5918], ["Si", 0.0005, 0.0027, 0.5941], ["Si", 0.1652, 0.3336, 0.5936], ["Si", 0.3306, 0.6633, 0.5915], ["Si", 0.3307, 0.1644, 0.5912], ["Si", 0.4997, 0.5015, 0.5911], ["Si", 0.6659, 0.8336, 0.5906], ["Si", 0.499, 0.9972, 0.5909], ["Si", 0.667, 0.3333, 0.5909], ["Si", 0.8307, 0.6658, 0.5916], ["Si", 0.8308, 0.1634, 0.5929], ["C", 0.1646, 0.6654, 0.5785], ["C", 0.3319, 0.9975, 0.5782], ["C", 0.1659, 0.1675, 0.5789], ["C", 0.3314, 0.4985, 0.5785], ["C", 0.4973, 0.8309, 0.5779], ["C", 0.4991, 0.3324, 0.5785], ["C", 0.6667, 0.6675, 0.5776], ["C", 0.8342, 0.0005, 0.5786], ["C", 0.6654, 0.165, 0.5785], ["C", 0.8327, 0.5, 0.5783], ["C", 0.9987, 0.8341, 0.5794], ["C", 0.9972, 0.3325, 0.5795], ["Si", 0.166, 0.6661, 0.5376], ["Si", 0.3329, 0.9991, 0.5374], ["Si", 0.1662, 0.1669, 0.538], ["Si", 0.3326, 0.4994, 0.5376], ["Si", 0.4991, 0.8327, 0.5372], ["Si", 0.4997, 0.3331, 0.5375], ["Si", 0.667, 0.667, 0.5372], ["Si", 0.8343, 0.0006, 0.5378], ["Si", 0.6667, 0.1662, 0.5375], ["Si", 0.8334, 0.4999, 0.5375], ["Si", 0.9997, 0.8338, 0.538], ["Si", 0.9993, 0.333, 0.5382], ["C", 0.1667, 0.5, 0.5239], ["C", 0.3333, 0.8333, 0.5239], ["C", 0.1667, 1.0, 0.5239], ["C", 0.3333, 0.3333, 0.5239], ["C", 0.5, 0.6667, 0.5239], ["C", 0.5, 0.1667, 0.5239], ["C", 0.6667, 0.5, 0.5239], ["C", 0.8333, 0.8333, 0.5239], ["C", 0.6667, 1.0, 0.5239], ["C", 0.8333, 0.3333, 0.5239], ["C", 0.0, 0.6667, 0.5239], ["C", 0.0, 0.1667, 0.5239], ["Si", 0.1667, 0.5, 0.483], ["Si", 0.3333, 0.8333, 0.483], ["Si", 0.1667, 1.0, 0.483], ["Si", 0.3333, 0.3333, 0.483], ["Si", 0.5, 0.6667, 0.483], ["Si", 0.5, 0.1667, 0.483], ["Si", 0.6667, 0.5, 0.483], ["Si", 0.8333, 0.8333, 0.483], ["Si", 0.6667, 1.0, 0.483], ["Si", 0.8333, 0.3333, 0.483], ["Si", 0.0, 0.6667, 0.483], ["Si", 0.0, 0.1667, 0.483], ["C", 0.1667, 0.6667, 0.4694], ["C", 0.3333, 0.0, 0.4694], ["C", 0.1667, 0.1667, 0.4694], ["C", 0.3333, 0.5, 0.4694], ["C", 0.5, 0.8333, 0.4694], ["C", 0.5, 0.3333, 0.4694], ["C", 0.6667, 0.6667, 0.4694], ["C", 0.8333, 0.0, 0.4694], ["C", 0.6667, 0.1667, 0.4694], ["C", 0.8333, 0.5, 0.4694], ["C", 0.0, 0.8333, 0.4694], ["C", 0.0, 0.3333, 0.4694], ["Si", 0.1667, 0.6667, 0.4286], ["Si", 0.3333, 0.0, 0.4286], ["Si", 0.1667, 0.1667, 0.4286], ["Si", 0.3333, 0.5, 0.4286], ["Si", 0.5, 0.8333, 0.4286], ["Si", 0.5, 0.3333, 0.4286], ["Si", 0.6667, 0.6667, 0.4286], ["Si", 0.8333, 0.0, 0.4286], ["Si", 0.6667, 0.1667, 0.4286], ["Si", 0.8333, 0.5, 0.4286], ["Si", 0.0, 0.8333, 0.4286], ["Si", 0.0, 0.3333, 0.4286], ["C", 1.0, 0.5, 0.4152], ["C", 0.1667, 0.8333, 0.4152], ["C", 0.0, 0.0, 0.4152], ["C", 0.1667, 0.3333, 0.4152], ["C", 0.3333, 0.6667, 0.4152], ["C", 0.3333, 0.1667, 0.4152], ["C", 0.5, 0.5, 0.4152], ["C", 0.6667, 0.8333, 0.4152], ["C", 0.5, 1.0, 0.4152], ["C", 0.6667, 0.3333, 0.4152], ["C", 0.8333, 0.6667, 0.4152], ["C", 0.8333, 0.1667, 0.4152], ["Si", 1.0, 0.5, 0.3743], ["Si", 0.1667, 0.8333, 0.3743], ["Si", 0.0, 0.0, 0.3743], ["Si", 0.1667, 0.3333, 0.3743], ["Si", 0.3333, 0.6667, 0.3743], ["Si", 0.3333, 0.1667, 0.3743], ["Si", 0.5, 0.5, 0.3743], ["Si", 0.6667, 0.8333, 0.3743], ["Si", 0.5, 1.0, 0.3743], ["Si", 0.6667, 0.3333, 0.3743], ["Si", 0.8333, 0.6667, 0.3743], ["Si", 0.8333, 0.1667, 0.3743], ["C", 0.1667, 0.6667, 0.3607], ["C", 0.3333, 0.0, 0.3607], ["C", 0.1667, 0.1667, 0.3607], ["C", 0.3333, 0.5, 0.3607], ["C", 0.5, 0.8333, 0.3607], ["C", 0.5, 0.3333, 0.3607], ["C", 0.6667, 0.6667, 0.3607], ["C", 0.8333, 0.0, 0.3607], ["C", 0.6667, 0.1667, 0.3607], ["C", 0.8333, 0.5, 0.3607], ["C", 0.0, 0.8333, 0.3607], ["C", 0.0, 0.3333, 0.3607], ["H", 0.1667, 0.6667, 0.3376], ["H", 0.3333, 0.0, 0.3376], ["H", 0.1667, 0.1667, 0.3376], ["H", 0.3333, 0.5, 0.3376], ["H", 0.5, 0.8333, 0.3376], ["H", 0.5, 0.3333, 0.3376], ["H", 0.6667, 0.6667, 0.3376], ["H", 0.8333, 0.0, 0.3376], ["H", 0.6667, 0.1667, 0.3376], ["H", 0.8333, 0.5, 0.3376], ["H", 0.0, 0.8333, 0.3376], ["H", 0.0, 0.3333, 0.3376], ["Si", 0.0001, 0.4993, 0.9996], ["Si", 0.1661, 0.8315, 1.0], ["Si", 0.0021, 0.0012, 0.0012], ["Si", 0.1691, 0.3337, 0.9999], ["Si", 0.332, 0.6655, 0.999], ["Si", 0.3363, 0.169, 0.9993], ["Si", 0.5006, 0.4995, 0.9991], ["Si", 0.6669, 0.8332, 0.0003], ["Si", 0.5012, 0.9975, 0.9995], ["Si", 0.6661, 0.331, 0.9997], ["Si", 0.8329, 0.6652, 0.0005], ["Si", 0.8336, 0.1647, 0.0003], ["C", 0.1659, 0.6659, 0.0134], ["C", 0.3341, 0.9998, 0.0124], ["C", 0.1693, 0.1675, 0.0135], ["C", 0.3346, 0.5004, 0.013], ["C", 0.4993, 0.8314, 0.0132], ["C", 0.5011, 0.3331, 0.0133], ["C", 0.6668, 0.6661, 0.0133], ["C", 0.8344, 0.9998, 0.014], ["C", 0.6667, 0.165, 0.0131], ["C", 0.8331, 0.4985, 0.0132], ["C", 0.0004, 0.8326, 0.0134], ["C", 0.0007, 0.3328, 0.0131], ["Si", 0.1664, 0.6664, 0.0542], ["Si", 0.3335, 0.0, 0.0539], ["Si", 0.1675, 0.1671, 0.0543], ["Si", 0.3337, 0.5002, 0.0539], ["Si", 0.4996, 0.8327, 0.0541], ["Si", 0.5, 0.3332, 0.0541], ["Si", 0.6663, 0.6663, 0.0542], ["Si", 0.8334, 0.0001, 0.0545], ["Si", 0.6665, 0.1662, 0.0541], ["Si", 0.8332, 0.4996, 0.0542], ["Si", 1.0, 0.8329, 0.0544], ["Si", 0.0001, 0.3333, 0.0541], ["C", 0.1667, 0.5, 0.0678], ["C", 0.3333, 0.8333, 0.0678], ["C", 0.1667, 1.0, 0.0678], ["C", 0.3333, 0.3333, 0.0678], ["C", 0.5, 0.6667, 0.0678], ["C", 0.5, 0.1667, 0.0678], ["C", 0.6667, 0.5, 0.0678], ["C", 0.8333, 0.8333, 0.0678], ["C", 0.6667, 1.0, 0.0678], ["C", 0.8333, 0.3333, 0.0678], ["C", 0.0, 0.6667, 0.0678], ["C", 0.0, 0.1667, 0.0678], ["Si", 0.1667, 0.5, 0.1087], ["Si", 0.3333, 0.8333, 0.1087], ["Si", 0.1667, 1.0, 0.1087], ["Si", 0.3333, 0.3333, 0.1087], ["Si", 0.5, 0.6667, 0.1087], ["Si", 0.5, 0.1667, 0.1087], ["Si", 0.6667, 0.5, 0.1087], ["Si", 0.8333, 0.8333, 0.1087], ["Si", 0.6667, 1.0, 0.1087], ["Si", 0.8333, 0.3333, 0.1087], ["Si", 0.0, 0.6667, 0.1087], ["Si", 0.0, 0.1667, 0.1087], ["C", 0.1667, 0.6667, 0.1224], ["C", 0.3333, 0.0, 0.1224], ["C", 0.1667, 0.1667, 0.1224], ["C", 0.3333, 0.5, 0.1224], ["C", 0.5, 0.8333, 0.1224], ["C", 0.5, 0.3333, 0.1224], ["C", 0.6667, 0.6667, 0.1224], ["C", 0.8333, 0.0, 0.1224], ["C", 0.6667, 0.1667, 0.1224], ["C", 0.8333, 0.5, 0.1224], ["C", 0.0, 0.8333, 0.1224], ["C", 0.0, 0.3333, 0.1224], ["Si", 0.1667, 0.6667, 0.1631], ["Si", 0.3333, 0.0, 0.1631], ["Si", 0.1667, 0.1667, 0.1631], ["Si", 0.3333, 0.5, 0.1631], ["Si", 0.5, 0.8333, 0.1631], ["Si", 0.5, 0.3333, 0.1631], ["Si", 0.6667, 0.6667, 0.1631], ["Si", 0.8333, 0.0, 0.1631], ["Si", 0.6667, 0.1667, 0.1631], ["Si", 0.8333, 0.5, 0.1631], ["Si", 0.0, 0.8333, 0.1631], ["Si", 0.0, 0.3333, 0.1631], ["C", 1.0, 0.5, 0.1766], ["C", 0.1667, 0.8333, 0.1766], ["C", 0.0, 0.0, 0.1766], ["C", 0.1667, 0.3333, 0.1766], ["C", 0.3333, 0.6667, 0.1766], ["C", 0.3333, 0.1667, 0.1766], ["C", 0.5, 0.5, 0.1766], ["C", 0.6667, 0.8333, 0.1766], ["C", 0.5, 1.0, 0.1766], ["C", 0.6667, 0.3333, 0.1766], ["C", 0.8333, 0.6667, 0.1766], ["C", 0.8333, 0.1667, 0.1766], ["Si", 1.0, 0.5, 0.2175], ["Si", 0.1667, 0.8333, 0.2175], ["Si", 0.0, 0.0, 0.2175], ["Si", 0.1667, 0.3333, 0.2175], ["Si", 0.3333, 0.6667, 0.2175], ["Si", 0.3333, 0.1667, 0.2175], ["Si", 0.5, 0.5, 0.2175], ["Si", 0.6667, 0.8333, 0.2175], ["Si", 0.5, 1.0, 0.2175], ["Si", 0.6667, 0.3333, 0.2175], ["Si", 0.8333, 0.6667, 0.2175], ["Si", 0.8333, 0.1667, 0.2175], ["C", 0.1667, 0.6667, 0.2311], ["C", 0.3333, 0.0, 0.2311], ["C", 0.1667, 0.1667, 0.2311], ["C", 0.3333, 0.5, 0.2311], ["C", 0.5, 0.8333, 0.2311], ["C", 0.5, 0.3333, 0.2311], ["C", 0.6667, 0.6667, 0.2311], ["C", 0.8333, 0.0, 0.2311], ["C", 0.6667, 0.1667, 0.2311], ["C", 0.8333, 0.5, 0.2311], ["C", 0.0, 0.8333, 0.2311], ["C", 0.0, 0.3333, 0.2311], ["H", 0.1667, 0.6667, 0.2542], ["H", 0.3333, 0.0, 0.2542], ["H", 0.1667, 0.1667, 0.2542], ["H", 0.3333, 0.5, 0.2542], ["H", 0.5, 0.8333, 0.2542], ["H", 0.5, 0.3333, 0.2542], ["H", 0.6667, 0.6667, 0.2542], ["H", 0.8333, 0.0, 0.2542], ["H", 0.6667, 0.1667, 0.2542], ["H", 0.8333, 0.5, 0.2542], ["H", 0.0, 0.8333, 0.2542], ["H", 0.0, 0.3333, 0.2542], ["O", 0.8199, 0.1552, 0.629], ["Zr", 0.3462, 0.3136, 0.7035], ["O", 0.484, 0.6944, 0.7426], ["Mg", 0.8422, 0.3394, 0.6518], ["O", 0.3384, 0.9994, 0.9184], ["O", 0.4255, 0.1821, 0.7204], ["Zr", 0.6572, 0.5621, 0.6564], ["Mg", 0.8317, 0.3275, 0.94], ["O", 0.9614, 0.6616, 0.7402], ["Mg", 0.0234, 0.1833, 0.656], ["Zr", 0.6801, 0.9685, 0.6579], ["O", 0.0061, 0.004, 0.9655], ["Mg", 0.5154, 0.1821, 0.9325], ["Mg", 0.1073, 0.7733, 0.7098], ["O", 0.9989, 0.4982, 0.9638], ["O", 0.8486, 0.0437, 0.6834], ["O", 0.9332, 0.5818, 0.8059], ["Mg", 0.8349, 0.8327, 0.945], ["Zr", 0.9339, 0.4127, 0.8254], ["Mg", 0.7569, 0.1764, 0.767], ["O", 0.9393, 0.2076, 0.746], ["O", 0.77, 0.3227, 0.7338], ["O", 0.6773, 0.1618, 0.9178], ["Mg", 0.6697, 0.4981, 0.9432], ["O", 0.5462, 0.3686, 0.9109], ["Mg", 0.0001, 0.1674, 0.9425], ["O", 0.0946, 0.4279, 0.8577], ["O", 0.8088, 0.5196, 0.6799], ["O", 0.663, 0.8428, 0.6255], ["Zr", 0.1782, 0.0061, 0.9349], ["O", 0.9881, 0.3351, 0.6764], ["Zr", 0.759, 0.49, 0.7245], ["O", 0.4003, 0.6312, 0.8501], ["Mg", 0.6641, 0.8866, 0.7551], ["O", 0.8333, 0.6653, 0.9645], ["O", 0.8262, 0.6568, 0.6272], ["O", 0.3279, 0.5087, 0.6912], ["O", 0.3416, 0.0004, 0.6735], ["O", 0.1701, 0.3325, 0.9643], ["O", 0.9945, 0.8429, 0.9184], ["O", 0.836, 0.9811, 0.9168], ["O", 0.2698, 0.314, 0.8549], ["O", 0.2925, 0.3483, 0.7455], ["O", 0.1454, 0.5256, 0.743], ["O", 0.5687, 0.496, 0.7182], ["Zr", 0.1103, 0.2587, 0.8825], ["Zr", 0.3481, 0.65, 0.891], ["Mg", 0.8857, 0.8887, 0.6951], ["O", 0.0249, 0.8372, 0.6807], ["Zr", 0.9078, 0.0101, 0.8152], ["O", 0.5053, 0.4935, 0.964], ["Zr", 0.4728, 0.0295, 0.714], ["O", 0.8338, 0.1617, 0.9644], ["Mg", 0.9848, 0.6692, 0.6532], ["O", 0.3383, 0.1736, 0.9632], ["O", 0.9952, 0.5075, 0.6287], ["O", 0.4855, 0.8245, 0.9123], ["O", 0.6958, 0.543, 0.7679], ["O", 0.4867, 0.8495, 0.6833], ["O", 0.3208, 0.6641, 0.6273], ["O", 0.6709, 0.3296, 0.6271], ["Mg", 0.3323, 0.8294, 0.9404], ["Mg", 0.1651, 0.4916, 0.9419], ["O", 0.1207, 0.4858, 0.7978], ["O", 0.0101, 0.0161, 0.6292], ["Mg", 0.1677, 0.4832, 0.6569], ["O", 0.6476, 0.1494, 0.6777], ["O", 0.7574, 0.0016, 0.7902], ["O", 0.5127, 0.5145, 0.6258], ["O", 0.1742, 0.6671, 0.6801], ["Mg", 0.6989, 0.4389, 0.8017], ["O", 0.7008, 0.6726, 0.9014], ["Zr", 0.5002, 0.1857, 0.653], ["O", 0.1774, 0.1702, 0.6816], ["Zr", 0.1181, 0.3362, 0.7639], ["O", 0.6212, 0.0289, 0.7394], ["O", 0.846, 0.5025, 0.9159], ["O", 0.6681, 0.5257, 0.8373], ["Zr", 0.6606, 0.9868, 0.9332], ["O", 0.8355, 0.4186, 0.8609], ["O", 0.9753, 0.0711, 0.8608], ["Mg", 0.6059, 0.6901, 0.712], ["O", 0.5036, 0.9911, 0.9638], ["O", 0.7642, 0.2906, 0.801], ["O", 0.6948, 0.7446, 0.6754], ["O", 0.1667, 0.175, 0.9164], ["O", 0.9191, 0.7129, 0.8675], ["Mg", 0.5752, 0.6452, 0.8314], ["O", 0.6777, 0.8439, 0.9651], ["Mg", 0.8777, 0.7073, 0.8274], ["Zr", 0.2597, 0.4428, 0.8263], ["O", 0.0033, 0.3247, 0.9146], ["O", 0.3015, 0.4712, 0.91], ["O", 0.4991, 0.993, 0.6276], ["Zr", 0.3261, 0.8179, 0.6535], ["O", 0.4308, 0.515, 0.8003], ["Mg", 0.492, 0.5095, 0.76], ["O", 0.7864, 0.8238, 0.7336], ["O", 0.4991, 0.3524, 0.6706], ["O", 0.9471, 0.8651, 0.7974], ["O", 0.7625, 0.8237, 0.8411], ["O", 0.0762, 0.2278, 0.804], ["Mg", 0.1581, 0.0063, 0.655], ["O", 0.1628, 0.8304, 0.9637], ["O", 0.1596, 0.3388, 0.6285], ["O", 0.298, 0.8395, 0.7275], ["O", 0.3323, 0.1489, 0.6265], ["O", 0.3172, 0.6638, 0.964], ["O", 0.6677, 0.3301, 0.964], ["Mg", 0.9899, 0.4783, 0.8907], ["Zr", 0.3089, 0.6488, 0.7174], ["Mg", 0.8578, 0.2188, 0.7076], ["O", 0.1715, 0.6448, 0.9105], ["Mg", 0.8638, 0.7497, 0.7626], ["O", 0.1642, 0.8294, 0.6281], ["Zr", 0.865, 0.8532, 0.8825], ["Mg", 0.3551, 0.3571, 0.9367], ["Zr", 0.7129, 0.5017, 0.8817], ["Mg", 0.0538, 0.5973, 0.7706], ["Mg", 0.9968, 0.6656, 0.9389]]}, "definitions": "The barrier for holes is the channel's valence edge less the insulator's, and that for electrons is the insulator's conduction edge less the channel's. By our own rule, the glass's valence edge passes over one filled level for every 20 anions, which in oxides usually puts it 0.2 to 0.7 eV under the highest, and with nitrogen can put it further. Its conduction edge passes over up to as many empty levels that are spread over fewer than ten atoms.", "run_times": ["r²SCAN and HSE06 on the channel's crystal (8 atoms): 8 s on 16 vCPUs (Intel Xeon).", "melt, quench and vibrations of the glass with PET-MAD, 6 runs (113 atoms): 1,947 to 2,046 s each on 4 vCPUs (AMD EPYC).", "r²SCAN relaxation of the glass in the DFT code, 6 runs (113 atoms): 136 to 338 s each on 16 vCPUs (AMD EPYC, Intel Xeon).", "levels of the glass in the DFT code, once with HSE06 and twice with dielectric-dependent PBE0, 6 runs (113 atoms): 216 to 600 s each on 16 vCPUs (AMD EPYC, Intel Xeon).", "melt and quench of the insulator on the channel with PET-MAD, 10 runs (288 atoms): 755 to 1,910 s each on 16 vCPUs (AMD EPYC, Intel Xeon).", "r²SCAN relaxation of the stack in the DFT code, 10 runs (384 atoms): 189 to 388 s each on 16 vCPUs (AMD EPYC, Intel Xeon)."]}